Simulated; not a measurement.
{"material": "amorphous SiO₂/largely crystalline HfO₂ with an oxide layer of 75% Nb and 25% Li", "family": "dipole layers between amorphous silica and largely crystalline hafnia", "design": {"dopant": "Li", "codopant": "Nb", "share": 75}, "added_cations_1e14_per_cm2": {"Li": 1.81, "Nb": 5.44}, "method": "Learned potentials made this structure. NEP89 quenched the two films, and PET-MAD relaxed them, and then, with every mass set to 25 u, melted the middle of the stack at 5000 K, held it at 3200 K for 4.5 ps, cooled it to 1400 K in 9 ps and then to 100 K, and relaxed it. r²SCAN at 500 eV (PAW, Γ point, dipole correction) then relaxed it for up to 12 steps, towards 0.12 eV/Å. Atoms tagged 0 stayed where the potentials put them, and those tagged 2 moved as one body. The undoped stacks' and crystalline oxides' values were calculated beforehand in the DFT code, with the same PAW files. A threshold shift is the vacuum step of a blank, which is the same stack with a layer of HfO₂, less this stack's.", "check_against_measurements": "This method missed its check: for six elements, differences between mean shifts were 0.32 V off, where 0.25 was allowed and predicting no change gives 0.44. That supports a large change's direction, and not its size. The other quantities are unchecked. No measured shift was compared for Li. No measured shift was compared for Nb.", "limits": "There is no silicon channel, gate metal or fixed charge, and the layer was put at the interface by hand. The potentials have no explicit long-range electrostatics. PET-MAD's energies favour large dipoles more than r²SCAN's do, so it probably exaggerates differences between layers. The slab's free faces can set its gap. The melt's height is fixed by an assumed volume for each oxide, which the added thickness mostly repeats.", "note": "This is one small glass. Its step scatters from glass to glass by 0.6 to 1.2 V, depending on the layer, so only the mean of many is a prediction. A state's shares are as the DFT code divides it among the atoms, and another division would give other shares.", "zero_of_the_shifts": "The blank only adds HfO₂ to HfO₂, which should shift nothing, yet its vacuum step lies 0.26 ± 0.05 V from that of the stack with no layer, for an unknown cause. So the zero of these shifts is unsure by about that much, and those from the blank were mostly more negative than the measured ones.", "threshold_shift_of_all_cells_V": {"mean": -0.38, "standard_error": 0.066, "cells": 128, "mean_from_the_stack_with_no_layer": -0.116}, "r2SCAN": {"vacuum_step_hafnia_less_silica_eV": -2.344, "slab_gap_eV": 3.902, "highest_filled_state_shares": {"Si": 0.02, "O": 0.96, "Hf": 0.0, "Li": 0.01, "Nb": 0.01}, "lowest_empty_state_shares": {"Si": 0.02, "O": 0.33, "Hf": 0.04, "Li": 0.0, "Nb": 0.62}, "threshold_shift_V": 0.971, "largest_force_left_eV_per_angstrom": 0.077, "dopants": {"Li": {"effective_coordination_number": 3.72, "oxygen_bond_angstrom": 1.996, "share_of_its_oxygens_on_Si": 0.0, "share_of_its_oxygens_on_Hf": 0.83}, "Nb": {"effective_coordination_number": 4.66, "oxygen_bond_angstrom": 1.91, "share_of_its_oxygens_on_Si": 0.58, "share_of_its_oxygens_on_Hf": 0.31}}, "Si_O_Si_bridges": 40, "oxygens_on_one_Si": 16, "O_O_bonds": 0}, "structure_from_the_learned_potentials": {"cell_angstrom": [10.5, 10.5, 29.0], "elements": "Si Si Si O Si O Si O O O O Si Si Si Si O O Si O Si Si O O Si O Si O O Si O O Si O Si O Si Si O Si Si Si O O O O O O O O Si O O O O Si O O O O O O O O O O O O O O O O O O Hf Hf O O O O O O O O O Hf O O O O O O O O Hf O O O Hf O Hf O O Hf O Hf Hf Hf O O O Hf O O Hf Hf O O Hf O O Hf Hf O O O Hf Hf O O Hf Hf O Hf O O O O Hf Hf O O Hf O O O Li O O Nb Li O O O O O O Nb O O O Nb O O Nb Nb Nb O O", "tags": "101111000111011101011101101001101000010001110000010101001001000001010111211112112111222122212111221211221122222222112222112121111211212112121221111111111111111111111111", "positions_angstrom": [[4.407, 6.362, 13.341], [4.583, 10.281, 6.082], [4.505, 6.37, 10.392], [8.742, 1.74, 12.165], [7.715, 2.043, 13.376], [8.281, 4.386, 10.045], [7.96, 3.932, 8.468], [3.571, 0.845, 5.324], [2.392, 4.998, 7.586], [9.824, 10.425, 18.124], [5.756, 6.994, 9.579], [7.562, 8.584, 15.354], [2.43, 1.911, 5.841], [2.66, 10.176, 13.058], [4.106, 3.376, 10.236], [2.673, 0.528, 9.607], [4.439, 0.126, 7.685], [1.045, 3.808, 11.021], [9.932, 1.533, 7.34], [9.03, 5.527, 11.01], [9.764, 1.39, 10.955], [4.409, 7.005, 11.86], [4.771, 2.489, 8.863], [1.614, 10.043, 10.426], [4.855, 4.787, 10.3], [3.667, 1.329, 8.487], [3.091, 6.61, 9.678], [2.744, 3.464, 5.413], [8.448, 7.494, 6.639], [7.0, 9.205, 13.955], [1.569, 9.528, 14.084], [3.612, 7.319, 6.369], [1.438, 3.598, 12.596], [7.721, 10.218, 5.901], [0.664, 5.128, 5.72], [2.115, 6.365, 8.418], [6.062, 6.389, 8.108], [4.079, 9.918, 13.874], [2.249, 4.91, 5.961], [8.604, 1.15, 8.194], [9.87, 1.815, 5.737], [2.457, 3.726, 10.165], [0.737, 8.875, 9.647], [9.154, 7.061, 10.397], [9.361, 3.34, 5.399], [0.924, 1.578, 5.272], [7.606, 2.42, 8.009], [9.434, 7.773, 7.917], [8.337, 8.736, 5.598], [10.225, 7.609, 9.296], [4.711, 6.505, 7.247], [4.322, 2.618, 11.639], [7.852, 10.403, 7.513], [9.122, 4.795, 15.041], [9.651, 4.77, 6.143], [9.295, 4.494, 7.715], [0.645, 6.329, 8.975], [6.132, 10.405, 5.555], [3.072, 6.178, 5.313], [8.298, 5.648, 12.458], [4.128, 8.732, 5.783], [7.008, 7.414, 7.333], [8.808, 6.131, 5.808], [6.715, 4.896, 8.097], [2.352, 7.602, 7.379], [0.425, 0.313, 11.259], [8.712, 0.802, 5.157], [2.538, 9.42, 11.63], [2.51, 1.845, 7.468], [8.874, 0.822, 9.732], [8.228, 7.12, 15.238], [0.102, 5.101, 11.15], [8.724, 1.573, 23.769], [3.466, 6.618, 19.714], [8.48, 10.26, 19.717], [6.128, 8.801, 16.177], [7.336, 1.59, 19.898], [8.693, 3.324, 21.815], [10.28, 3.354, 18.575], [7.977, 2.21, 17.557], [1.039, 8.559, 23.843], [4.354, 8.531, 20.071], [7.133, 6.982, 18.013], [1.752, 10.12, 18.723], [4.848, 5.061, 22.299], [8.727, 8.565, 23.779], [8.691, 10.312, 21.823], [6.35, 1.144, 13.375], [5.968, 3.314, 22.003], [3.478, 1.566, 23.781], [8.696, 6.823, 21.814], [5.081, 3.302, 18.057], [0.723, 6.818, 22.014], [3.5, 3.238, 19.572], [2.418, 2.727, 17.883], [9.765, 5.212, 20.22], [3.479, 8.556, 23.769], [7.437, 6.814, 23.396], [4.733, 1.57, 20.081], [10.103, 5.069, 22.3], [7.457, 4.798, 19.22], [5.616, 1.104, 16.114], [7.432, 3.319, 23.395], [3.444, 6.795, 21.821], [8.418, 6.845, 19.608], [3.399, 10.466, 19.764], [10.104, 8.564, 22.312], [3.438, 10.318, 21.824], [3.439, 3.306, 21.816], [3.477, 5.052, 23.775], [10.104, 1.567, 22.308], [1.037, 1.567, 23.838], [1.034, 5.067, 23.833], [7.435, 10.316, 23.403], [5.872, 8.587, 18.318], [0.848, 5.097, 16.696], [0.716, 3.317, 22.017], [2.188, 10.312, 23.413], [6.288, 8.562, 23.827], [0.717, 10.314, 22.029], [8.596, 3.188, 19.684], [6.022, 5.22, 17.825], [6.282, 5.065, 23.825], [2.26, 4.854, 19.746], [8.724, 5.073, 23.766], [0.626, 5.213, 18.691], [6.044, 1.416, 18.258], [4.666, 10.342, 18.218], [7.196, 10.209, 18.129], [2.187, 6.809, 23.406], [0.58, 8.586, 18.086], [1.644, 7.146, 19.024], [4.847, 1.566, 22.305], [9.814, 8.529, 19.969], [6.285, 1.572, 23.828], [9.892, 1.45, 20.19], [7.207, 8.538, 19.963], [4.855, 8.56, 22.303], [0.832, 1.539, 18.606], [5.963, 10.316, 22.019], [4.62, 6.742, 18.058], [2.188, 3.313, 23.404], [5.969, 6.811, 22.004], [4.712, 5.024, 20.136], [5.936, 6.402, 13.847], [3.972, 2.598, 16.535], [2.513, 1.233, 12.958], [3.886, 4.85, 13.236], [1.927, 8.024, 15.134], [1.507, 3.218, 16.157], [7.115, 3.541, 13.479], [0.226, 1.633, 16.507], [2.206, 1.664, 20.122], [3.463, 7.223, 14.35], [3.086, 2.918, 15.004], [8.51, 1.732, 14.756], [3.123, 3.068, 13.205], [9.758, 6.695, 18.006], [0.068, 2.675, 10.425], [0.801, 6.532, 14.452], [10.075, 6.206, 15.799], [2.436, 8.473, 16.808], [8.595, 9.739, 15.86], [8.986, 1.03, 16.439], [5.683, 10.43, 14.655], [7.411, 5.255, 14.197], [6.556, 4.917, 15.982], [0.122, 8.148, 16.16]]}, "structure_after_r2SCAN": {"cell_angstrom": [10.5, 10.5, 29.0], "elements": "Si Si Si O Si O Si O O O O Si Si Si Si O O Si O Si Si O O Si O Si O O Si O O Si O Si O Si Si O Si Si Si O O O O O O O O Si O O O O Si O O O O O O O O O O O O O O O O O O Hf Hf O O O O O O O O O Hf O O O O O O O O Hf O O O Hf O Hf O O Hf O Hf Hf Hf O O O Hf O O Hf Hf O O Hf O O Hf Hf O O O Hf Hf O O Hf Hf O Hf O O O O Hf Hf O O Hf O O O Li O O Nb Li O O O O O O Nb O O O Nb O O Nb Nb Nb O O", "tags": "101111000111011101011101101001101000010001110000010101001001000001010111211112112111222122212111221211221122222222112222112121111211212112121221111111111111111111111111", "positions_angstrom": [[4.636, 5.913, 13.303], [4.583, 10.281, 6.082], [4.533, 6.28, 10.403], [9.037, 1.436, 12.164], [8.043, 1.528, 13.399], [8.366, 4.284, 10.034], [7.96, 3.932, 8.468], [3.571, 0.845, 5.324], [2.392, 4.998, 7.586], [10.405, 9.568, 17.944], [5.742, 6.97, 9.584], [8.023, 7.885, 15.184], [2.43, 1.911, 5.841], [2.998, 9.729, 12.899], [4.223, 3.29, 10.255], [2.729, 0.468, 9.586], [4.439, 0.126, 7.685], [1.179, 3.58, 11.074], [9.932, 1.533, 7.34], [9.21, 5.34, 10.989], [9.954, 1.191, 10.876], [4.549, 6.78, 11.933], [4.771, 2.489, 8.863], [1.752, 9.875, 10.343], [4.942, 4.71, 10.327], [3.667, 1.329, 8.487], [3.103, 6.525, 9.705], [2.744, 3.464, 5.413], [8.448, 7.494, 6.639], [7.364, 8.466, 13.8], [1.929, 8.994, 13.901], [3.612, 7.319, 6.369], [1.546, 3.146, 12.609], [7.721, 10.218, 5.901], [0.664, 5.128, 5.72], [2.115, 6.365, 8.418], [6.062, 6.389, 8.108], [4.457, 9.401, 13.616], [2.249, 4.91, 5.961], [8.604, 1.15, 8.194], [9.87, 1.815, 5.737], [2.592, 3.594, 10.239], [0.804, 8.758, 9.574], [9.257, 6.907, 10.44], [9.361, 3.34, 5.399], [0.924, 1.578, 5.272], [7.606, 2.42, 8.009], [9.434, 7.773, 7.917], [8.337, 8.736, 5.598], [10.235, 7.529, 9.279], [4.711, 6.505, 7.247], [4.53, 2.4, 11.569], [7.852, 10.403, 7.513], [9.55, 4.1, 14.828], [9.651, 4.77, 6.143], [9.295, 4.494, 7.715], [0.638, 6.25, 8.935], [6.132, 10.405, 5.555], [3.072, 6.178, 5.313], [8.528, 5.283, 12.46], [4.128, 8.732, 5.783], [7.008, 7.414, 7.333], [8.808, 6.131, 5.808], [6.715, 4.896, 8.097], [2.352, 7.602, 7.379], [0.6, 0.121, 11.218], [8.712, 0.802, 5.157], [2.745, 9.129, 11.415], [2.51, 1.845, 7.468], [8.961, 0.727, 9.693], [8.682, 6.418, 15.102], [0.282, 4.91, 11.157], [9.398, 0.672, 23.614], [4.057, 5.746, 19.561], [9.1, 9.391, 19.57], [6.649, 8.025, 16.08], [7.969, 0.7, 19.791], [9.368, 2.423, 21.659], [10.931, 2.462, 18.42], [8.588, 1.386, 17.495], [1.713, 7.658, 23.687], [4.994, 7.646, 19.937], [7.72, 6.105, 17.938], [2.274, 9.203, 18.802], [5.522, 4.16, 22.144], [9.402, 7.665, 23.623], [9.365, 9.412, 21.667], [6.774, 0.504, 13.303], [6.642, 2.414, 21.847], [4.152, 0.665, 23.626], [9.371, 5.923, 21.658], [5.698, 2.421, 17.93], [1.398, 5.917, 21.858], [4.118, 2.351, 19.401], [3.044, 1.82, 17.705], [10.442, 4.32, 20.064], [4.154, 7.656, 23.614], [8.112, 5.914, 23.24], [5.369, 0.682, 19.942], [10.778, 4.169, 22.145], [8.101, 3.928, 19.133], [6.1, 0.305, 15.996], [8.107, 2.418, 23.24], [4.119, 5.894, 21.666], [9.042, 5.948, 19.485], [4.01, 9.574, 19.632], [10.778, 7.664, 22.157], [4.112, 9.417, 21.669], [4.113, 2.405, 21.66], [4.152, 4.152, 23.62], [10.779, 0.666, 22.152], [1.711, 0.667, 23.682], [1.709, 4.166, 23.678], [8.11, 9.416, 23.248], [6.486, 7.725, 18.185], [1.362, 4.241, 16.473], [1.39, 2.416, 21.861], [2.863, 9.412, 23.257], [6.963, 7.662, 23.671], [1.391, 9.414, 21.874], [9.24, 2.295, 19.52], [6.581, 4.376, 17.807], [6.957, 4.165, 23.669], [2.89, 3.971, 19.539], [9.399, 4.173, 23.611], [1.243, 4.346, 18.484], [6.633, 0.541, 18.152], [5.254, 9.465, 18.09], [7.798, 9.358, 17.992], [2.862, 5.908, 23.251], [1.124, 7.737, 17.975], [2.276, 6.254, 18.78], [5.521, 0.666, 22.15], [10.452, 7.644, 19.844], [6.959, 0.671, 23.673], [10.542, 0.562, 20.039], [7.855, 7.684, 19.833], [5.53, 7.66, 22.147], [1.465, 0.641, 18.452], [6.637, 9.415, 21.863], [5.192, 5.907, 17.92], [2.862, 2.412, 23.248], [6.644, 5.91, 21.849], [5.354, 4.162, 19.952], [6.164, 5.714, 13.779], [4.607, 1.82, 16.304], [2.828, 0.792, 12.9], [3.915, 4.508, 13.113], [2.225, 7.503, 14.989], [2.062, 2.387, 16.034], [7.375, 2.987, 13.5], [0.803, 0.779, 16.322], [2.845, 0.809, 19.965], [3.868, 6.767, 14.449], [3.602, 2.419, 14.877], [8.892, 1.136, 14.728], [3.32, 2.663, 13.11], [10.339, 5.805, 17.872], [0.213, 2.504, 10.362], [1.269, 5.881, 14.277], [10.59, 5.382, 15.611], [2.791, 7.998, 16.646], [9.097, 9.037, 15.601], [9.546, 0.269, 16.27], [6.085, 9.721, 14.475], [7.732, 4.721, 14.148], [7.028, 4.234, 15.938], [0.519, 7.352, 16.067]]}, "run_times": ["melt and quench of 2 cells with the learned potential PET-MAD, 64 runs (168 atoms): 2,368 to 6,025 s each on 4 vCPUs (AMD EPYC, Intel Xeon).", "r²SCAN relaxation, 128 runs (168 atoms): 86 to 1,017 s each on 16 vCPUs (AMD EPYC, Intel Xeon).", "HSE06 single point, 4 runs (168 atoms): 381 to 480 s each on 16 vCPUs (AMD EPYC)."]}